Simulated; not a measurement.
{"formula": "Ba2Mg(BO3)2", "space_group": "R-3m", "property": "Seebeck coefficient against doping and temperature", "of": {"carriers": "electrons"}, "method": {"name": "Boltzmann equation at a constant relaxation time, on r²SCAN's bands with spin–orbit coupling", "program": "The DFT code and BoltzTraP2 26.3.1"}, "notes": ["BoltzTraP2 interpolated the bands from 126 k-points that symmetry leaves distinct, and misses further points near the edges by about 1 meV.", "Each mass is that of one parabolic band with as many electrons and the same conductivity or Seebeck coefficient.", "The values without an axis are for grains of all orientations side by side.", "While one sign of carrier conducts, the coefficient depends on how the relaxation time changes with energy, and not on its length. The second set of values has scattering in proportion to the density of states, which in doped crystals missed measurements by more, nearly always falling short, and sometimes had the wrong sign.", "Doping only moves the Fermi level in the static crystal's bands, which is crude at 10²¹ per cm³. Phonon drag and polarons are left out, and whether the crystal can be so doped or so heated isn't calculated.", "The remaining notes are on the crystal's structure and ground state.", "The gap in r²SCAN is typically 20 to 30% too narrow, by our tests."], "caution": "Some of these results are doubtful; see the notes after them.", "values": {"net_doping_per_cm3": [1e+18, 1e+19, 1e+20, 1e+21], "seebeck_coefficient_microvolt_per_K": {"300 K": [-608, -410, -215, -53], "600 K": [-681, -482, -285, -108], "900 K": [-734, -536, -339, -160]}, "seebeck_coefficient_with_scattering_by_density_of_states_microvolt_per_K": {"300 K": [-593, -396, -204, -36], "600 K": [-657, -459, -261, -63], "900 K": [-688, -490, -292, -94]}, "seebeck_coefficient_by_axis_microvolt_per_K": {"a": {"300 K": [-605, -407, -212, -55], "600 K": [-681, -483, -286, -110], "900 K": [-736, -538, -341, -163]}, "c": {"300 K": [-612, -414, -217, -52], "600 K": [-680, -482, -285, -107], "900 K": [-732, -534, -337, -158]}}, "conductivity_over_relaxation_time_1e18_per_ohm_m_s": {"300 K": [0.028, 0.28, 2.7, 28], "600 K": [0.027, 0.27, 2.7, 26], "900 K": [0.026, 0.26, 2.6, 25]}, "conductivity_over_relaxation_time_by_axis_1e18_per_ohm_m_s": {"a": {"300 K": [0.019, 0.19, 1.9, 19], "600 K": [0.019, 0.19, 1.9, 18], "900 K": [0.018, 0.18, 1.8, 17]}, "c": {"300 K": [0.044, 0.44, 4.4, 44], "600 K": [0.044, 0.44, 4.4, 43], "900 K": [0.042, 0.42, 4.2, 40]}}, "fermi_level_above_the_conduction_band_bottom_eV": {"300 K": [-0.12, -0.06, 0.0, 0.16], "600 K": [-0.29, -0.17, -0.05, 0.14], "900 K": [-0.48, -0.3, -0.12, 0.11]}, "conductivity_mass_in_electron_masses": {"300 K": [1.0, 1.0, 1.0, 1.0], "600 K": [1.0, 1.0, 1.0, 1.1], "900 K": [1.1, 1.1, 1.1, 1.1]}, "seebeck_mass_in_electron_masses": {"300 K": [2.4, 2.4, 2.3, 1.8], "600 K": [2.1, 2.1, 2.1, 2.0], "900 K": [2.1, 2.1, 2.1, 2.2]}, "highest_power_factor_over_relaxation_time_1e10_W_per_m_K2_s": {"300 K": 14, "600 K": 32, "900 K": 64}, "doping_at_that_power_factor_per_cm3": {"300 K": 2e+20, "600 K": 5e+20, "900 K": 1e+21}, "seebeck_coefficient_at_that_power_factor_microvolt_per_K": {"300 K": -162, "600 K": -149, "900 K": -160}, "gap_of_these_bands_eV": 5.6}, "structure": {"cell": {"a": 5.352, "c": 16.563}, "sites": [["Ba", "6c", 0, 0, 0.2238], ["Mg", "3a", 0, 0, 0], ["B", "6c", 0, 0, 0.4101], ["O", "18h", 0.1495, 0.8505, 0.5908]], "relaxed_in": "r²SCAN", "starting_structure": "a measured one from the Crystallography Open Database"}, "ground_state": {"method": "r²SCAN", "program": "dft", "energy_above_hull_meV_per_atom": 0, "magnetic_order": "none"}, "notes_on_the_results": {"notes": ["The bands have a gap of 5.60 eV, against a gap of 5.60 eV without spin–orbit coupling.", "Within 0.3 eV of their bottom, the conduction bands have minima at a point near k = (0.15, 0, 0.01) (one valley), at Γ (one valley, 0.02 eV higher) and at Γ (one valley, 0.22 eV higher). Here k is in the reciprocal axes of the conventional cell. Valleys with a barrier of under 15 meV between them count as one.", "The highest power factor is sought among the dopings of 10¹⁷ to 10²¹ per cm³ that give the coefficient the carriers' own sign, and leave the Fermi level within 0.5 eV of the gap. At 900 K it is still rising at one of those limits."], "on_the_method": {"known_error": "In our only tests with gaps over 1 eV in r²SCAN, on three oxides and TiCoSb, whose gaps reach 2.2 eV, it fell short of all 14 measured coefficients, typically by a third."}}, "run_times": {"this_property": ["r²SCAN+SOC single point with band energies, 3 runs (11 atoms, 108 k-points): from 8 s (bands at 38 k-points) to 14 s (bands at 76 k-points) on 16 vCPUs (AMD EPYC), summing to 31 s.", "BoltzTraP2, band interpolation and Boltzmann transport (11 atoms, 12 bands, 126 irreducible k-points): 9 s on 4 vCPUs (AMD EPYC).", "BoltzTraP2, band interpolation and search for valleys (11 atoms, 12 bands, 126 irreducible k-points): 4 s on 4 vCPUs (AMD EPYC).", "Together these used 9.1 vCPU-minutes."]}}